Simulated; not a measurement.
{"series": "β-Hydride elimination from tBu in M(tBu)2, in the gas", "what_changes": "the central atom, M", "about": "These values are gathered from the members' own records, and the series may have further members that aren't given here. A pair of members is compared in the methods that have both. The methods disagree on it if two put it in opposite orders, each by more than any stated margin, and it's otherwise too close to tell if one is within that margin. Signs are counted likewise. A percentage is null where the mean size is within the margin. Agreement between methods doesn't show that they're right.", "quantities": [{"quantity": "the reaction's enthalpy at 298 K, in kJ/mol", "methods_and_checks": ["Single points, in Gaussian bases, on PBE0-D3(BJ) structures, with shared vibrational and spin–orbit terms. CCSD(T) is in a triple-zeta basis, with MP2's correction to quadruple zeta. A member may never have been made. The check that follows covers only the members that are marked as within it. On 16 measured enthalpies of reductive elimination (of H2, CH4, SiH4 or a halogen, mostly from groups 13 and 14), ωB97M-V is off by a mean of 11 kJ/mol (3.7%), and passes the marks that were set beforehand."], "members": [{"member": "Mg(tBu)2", "ωB97M-V": 57.4, "PBE0-D3(BJ)": 70.2, "r²SCAN-D4": 60.2, "ωB97M(2)": 62.0, "CCSD(T)": 62.3}, {"member": "Zn(tBu)2", "ωB97M-V": 67.7, "PBE0-D3(BJ)": 79.3, "r²SCAN-D4": 73.4, "ωB97M(2)": 75.1, "CCSD(T)": 81.5}, {"member": "Se(tBu)2", "ωB97M-V": 67.1, "PBE0-D3(BJ)": 74.4, "r²SCAN-D4": 66.8, "ωB97M(2)": 72.2, "CCSD(T)": 70.6}, {"member": "Te(tBu)2", "ωB97M-V": 71.8, "PBE0-D3(BJ)": 80.1, "r²SCAN-D4": 71.5, "ωB97M(2)": 77.5, "CCSD(T)": 77.1}], "agreement": {"margin": 4.0, "all methods": {"on_each_member's_sign": {"agree": 4, "disagree": 0}, "on_each_pair's_order": {"agree": 4, "disagree": 1, "too_close_to_tell": 1}}, "PBE0-D3(BJ) against ωB97M-V": {"on_each_member's_sign": {"agree": 4, "disagree": 0}, "on_each_pair's_order": {"agree": 4, "disagree": 0, "too_close_to_tell": 2}, "mean_difference": 10.0, "mean_absolute_difference_as_percent_of_the_mean_size": 15.2, "mean_absolute_difference_in_changes_between_members_as_percent_of_their_mean_size": 45.2}, "r²SCAN-D4 against ωB97M-V": {"on_each_member's_sign": {"agree": 4, "disagree": 0}, "on_each_pair's_order": {"agree": 4, "disagree": 0, "too_close_to_tell": 2}, "mean_difference": 1.98, "mean_absolute_difference_as_percent_of_the_mean_size": 3.4, "mean_absolute_difference_in_changes_between_members_as_percent_of_their_mean_size": 48.2}, "ωB97M(2) against ωB97M-V": {"on_each_member's_sign": {"agree": 4, "disagree": 0}, "on_each_pair's_order": {"agree": 4, "disagree": 0, "too_close_to_tell": 2}, "mean_difference": 5.7, "mean_absolute_difference_as_percent_of_the_mean_size": 8.6, "mean_absolute_difference_in_changes_between_members_as_percent_of_their_mean_size": 20.5}, "CCSD(T) against ωB97M-V": {"on_each_member's_sign": {"agree": 4, "disagree": 0}, "on_each_pair's_order": {"agree": 4, "disagree": 1, "too_close_to_tell": 1}, "mean_difference": 6.87, "mean_absolute_difference_as_percent_of_the_mean_size": 10.4, "mean_absolute_difference_in_changes_between_members_as_percent_of_their_mean_size": 71.5}}}, {"quantity": "the saddle point's enthalpy over the separate reactants at 298 K, in kJ/mol", "methods_and_checks": ["Single points, in Gaussian bases, on PBE0-D3(BJ) structures, with shared vibrational and spin–orbit terms. CCSD(T) is in a triple-zeta basis, with MP2's correction to quadruple zeta. A member may never have been made. The check that follows covers only the members that are marked as within it. A check on 9 measured activation energies (of β-hydride elimination from alkyls of B, Al and Ga, and of the decay of SiH4, Si2H6 and GeH4) missed its marks, as only 5 gave a saddle in PBE0. With ωB97M-V added for such saddles, 9 of the same cases give one, and ωB97M-V is off by a mean of 10 kJ/mol (6.3%), and most on Si2H6, whose saddle lies under its products. Its changes between like molecules are 83% off, and too few are clear for a verdict."], "members": [{"member": "Mg(tBu)2", "ωB97M-V": 136.8, "PBE0-D3(BJ)": 126.2, "r²SCAN-D4": 112.6, "ωB97M(2)": 143.9, "CCSD(T)": 139.3}, {"member": "Zn(tBu)2", "ωB97M-V": 187.9, "PBE0-D3(BJ)": 181.7, "r²SCAN-D4": 169.9, "ωB97M(2)": 190.5, "CCSD(T)": 188.2}, {"member": "Se(tBu)2", "ωB97M-V": 228.9, "PBE0-D3(BJ)": 203.6, "r²SCAN-D4": 181.8, "ωB97M(2)": 229.2, "CCSD(T)": 218.9}], "agreement": {"margin": 4.0, "all methods": {"on_each_member's_sign": {"agree": 3, "disagree": 0}, "on_each_pair's_order": {"agree": 3, "disagree": 0}}, "PBE0-D3(BJ) against ωB97M-V": {"on_each_member's_sign": {"agree": 3, "disagree": 0}, "on_each_pair's_order": {"agree": 3, "disagree": 0}, "mean_difference": -14.0, "mean_absolute_difference_as_percent_of_the_mean_size": 7.6, "mean_absolute_difference_in_changes_between_members_as_percent_of_their_mean_size": 20.7}, "r²SCAN-D4 against ωB97M-V": {"on_each_member's_sign": {"agree": 3, "disagree": 0}, "on_each_pair's_order": {"agree": 3, "disagree": 0}, "mean_difference": -29.8, "mean_absolute_difference_as_percent_of_the_mean_size": 16.1, "mean_absolute_difference_in_changes_between_members_as_percent_of_their_mean_size": 31.6}, "ωB97M(2) against ωB97M-V": {"on_each_member's_sign": {"agree": 3, "disagree": 0}, "on_each_pair's_order": {"agree": 3, "disagree": 0}, "mean_difference": 3.33, "mean_absolute_difference_as_percent_of_the_mean_size": 1.8, "mean_absolute_difference_in_changes_between_members_as_percent_of_their_mean_size": 7.4}, "CCSD(T) against ωB97M-V": {"on_each_member's_sign": {"agree": 3, "disagree": 0}, "on_each_pair's_order": {"agree": 3, "disagree": 0}, "mean_difference": -2.4, "mean_absolute_difference_as_percent_of_the_mean_size": 2.3, "mean_absolute_difference_in_changes_between_members_as_percent_of_their_mean_size": 13.6}}}]}